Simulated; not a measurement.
{"formula": "SmZnPO", "space_group": "R-3m", "property": "band gap", "method": {"name": "HSE06, without phonons or spin–orbit coupling", "program": "our DFT code", "known_error": "In our tests on six semiconductors with 4f electrons in the core, HSE06's gap was narrower than the measured one, mostly an edge of absorption, by 0.35 eV on average and by up to 0.6."}, "notes": ["Real 4f levels can lie within the gap, and absorb light below it.", "Coordinates of k are in the reciprocal axes of the conventional cell.", "The remaining notes are on the crystal's structure and ground state.", "Sm is calculated as trivalent, with its 4f electrons held in the core, so their moment and levels are left out. Its PAW file is pslibrary's, regenerated with an added f projector that was set by agreement with VASP."], "caution": "The crystal's structure or ground state is in some doubt; see the notes after the results.", "values": {"band_gap_eV": 2.03, "gap_type": "indirect", "valence_top_at": "zone-boundary point k = (0, 0, 1.5)", "conduction_bottom_at": "zone-boundary point k = (0, 0.5, 1)", "least_direct_gap_eV": 2.18, "least_direct_gap_at": "zone-boundary point k = (0, 0, 1.5)"}, "structure": {"cell": {"a": 3.936, "c": 30.774}, "sites": [["Sm", "6c", 0, 0, 0.1192], ["Zn", "6c", 0, 0, 0.3038], ["P", "6c", 0, 0, 0.3863], ["O", "6c", 0, 0, 0.1947]], "relaxed_in": "r²SCAN", "starting_structure": "a calculated one from the Materials Project"}, "ground_state": {"method": "r²SCAN", "program": "our DFT code", "energy_above_hull_meV_per_atom": 0, "band_gap_eV": 1.5, "magnetic_order_without_4f_moments": "none"}, "notes_on_the_results": {"notes": ["The remaining notes are on the crystal's structure and ground state.", "Learned potentials relaxed some other structures of this formula and put them higher, and DFT didn't calculate them, so one may still be lower."]}, "run_times": {"this_property": ["Our DFT code, HSE06 single point with band energies (8 atoms, 121 k-points, bands at 4 k-points): 80 s on 16 vCPUs (AMD EPYC)."]}}